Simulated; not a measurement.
{"formula": "CaLu2O4", "space_group": "Pnma", "property": "orbital make-up of the electronic states", "method": {"name": "r²SCAN, with Löwdin's projections of the states", "program": "our DFT code", "known_error": "In our tests on 61 crystals, our DFT code and VASP agreed within 0.05 eV on a centre and 1 point on a share nine times in ten, but another choice of orbitals often changes a share by 10 to 60% of itself, and typically moves a centre by 0.1 eV, or by 0.3 for an early metal's d and 0.7 for a metal's p."}, "notes": ["Our DFT code projects the states on free atoms' orbitals, made orthogonal by Löwdin's method, and our own script averages over energy, so counts and shares are approximate.", "A shell's centre is the mean energy of the middle 80% of its filled states, over all its element's atoms, and its marks are the means around their 10% and 90% points. Its count includes its share of the bonds, so a formally empty shell has one too.", "What a shell has below the lowest energy that is counted, as in the 2s bands of N, O and F, is left out, so its count can be short.", "Energies are from the valence-band top, and states are counted down to −12 eV. A shell may have gaps between its marks, so its centre is a mean and needn't be a level. Weight in a distant band can pull a mark far out, and the centre too.", "The shares of the highest filled and the lowest empty state are means over any states that are degenerate with them. Those within 0.3 eV can differ, since a flatter band nearby can outweigh that state.", "The rest of the states lies in shells that aren't named, such as most elements' outer s, or in no orbital, as between the atoms. Most metals' empty p shells aren't projected on, so their neighbours' counts and shares take in part of that weight.", "The empty d shell of Ca is projected on for the shares, and not for the counts.", "The d shells of Ca and Lu are wide enough to take in part of the neighbours' states, so their weight in the filled states can be too high.", "r²SCAN puts Lu's filled 4f levels too high, so their centre is too shallow, and their share of the highest filled states can be too high.", "These states are calculated without spin–orbit coupling, which would split Lu 4f.", "The remaining notes are on the crystal's structure and ground state.", "The gap in r²SCAN is typically 20 to 30% too narrow, by our tests."], "structure": {"cell": {"a": 9.695, "b": 3.285, "c": 11.549}, "sites": [["Ca", "4c", 0.2454, 0.25, 0.1489], ["Lu", "4c", 0.0771, 0.25, 0.8895], ["Lu", "4c", 0.0783, 0.25, 0.3875], ["O", "4c", 0.0783, 0.25, 0.58], ["O", "4c", 0.2868, 0.25, 0.8186], ["O", "4c", 0.3686, 0.25, 0.5216], ["O", "4c", 0.4906, 0.25, 0.2857]], "relaxed_in": "r²SCAN", "starting_structure": "a measured one from the Crystallography Open Database"}, "values": {"filled_shells": {"Lu 5d": {"electrons_per_atom": 1.3, "centre_eV": -2.69, "lower_mark_eV": -3.7, "upper_mark_eV": -1.2}, "Lu 4f": {"electrons_per_atom": 14.0, "centre_eV": -1.7, "lower_mark_eV": -2.3, "upper_mark_eV": -1.0}, "O 2p": {"electrons_per_atom": 5.0, "centre_eV": -2.08, "lower_mark_eV": -3.4, "upper_mark_eV": -0.6}}, "shares_within_0.3_eV_of_the_valence_band_top_percent": {"O 2p": 70, "Lu 4f": 27, "Lu 5d": 1, "Ca 3d": 1, "the rest": 2}, "shares_within_0.3_eV_of_the_conduction_band_bottom_percent": {"Lu 5d": 45, "Ca 3d": 42, "O 2p": 9, "the rest": 4}, "shares_of_the_highest_filled_state_percent": {"O 2p": 75, "Lu 4f": 23, "Lu 5d": 1, "the rest": 1}, "shares_of_the_lowest_empty_state_percent": {"Lu 5d": 46, "Ca 3d": 42, "O 2p": 8, "the rest": 4}}, "ground_state": {"method": "r²SCAN", "program": "our DFT code", "energy_above_hull_meV_per_atom": 32, "magnetic_order": "none"}, "run_times": {"this_property": ["Our DFT code, r²SCAN single point with density of states, 2 runs (28 atoms, 72 k-points, 510-point k-mesh for the density of states): 45 to 48 s each on 16 vCPUs (AMD EPYC).", "Of these, the runs added for the analysis of the shells used 12 vCPU-minutes.", "Of these, the runs added for the analysis of the band edges used 13 vCPU-minutes."]}}